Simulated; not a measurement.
{"formula": "Ca2Ir3CuSi4", "space_group": "P-4m2", "property": "optical response and colour of a metal", "method": {"name": "r²SCAN", "program": "dft", "known_error": "In our tests on 21 metals, its reflectance near 633 nm missed the measured one by 4 percentage points in the median, but by 19 to 28 in copper, TiN and AuAl₂, and in an earlier test by 38 in VN."}, "notes": ["The spectrum is that of independent particles, without local fields or spin–orbit coupling. The free electrons' damping isn't calculated, but taken as 0.1 eV. The transitions between bands are smeared by 0.1 eV, and their lifetimes, which would smooth peaks and dips, are left out.", "A reflectance is a flat surface's at normal incidence, and the colour is that of its mirror reflection in daylight. They and ε are means over polarisations. The film is free-standing and has that mean ε, and the sunlight is AM1.5G. The sphere is far smaller than the wavelength, and a value for a range is a mean over photon energy.", "The lowest plasmon is taken as the first energy at which ε₁ rises through zero with an ε₂ under 2, or under 5 if that zero is sharp. The strongest peak of energy loss can lie far higher. Over 8 eV ε₁ often grazes zero, so the plasmon can be many eV wide, and another zero could have counted. Its energy hasn't been tested against measurement."], "values": {"unscreened_plasma_energy_of_free_electrons_eV": 4.32, "least_unscreened_plasma_energy_over_polarisations_eV": 2.9, "polarisation_of_plasmon_and_onset": "across c", "lowest_plasmon_eV": 18.28, "interband_onset_eV": null, "reflectance_percent": {"450 nm": 42, "550 nm": 63, "633 nm": 73, "650 nm": 73}, "permittivity_at_633_nm": {"ε1": -14, "ε2": 11}, "interband_ε2": {"0.5 eV": 86, "0.75 eV": 57, "1 eV": 47, "1.25 eV": 40, "1.5 eV": 25, "2 eV": 10, "3 eV": 8.7, "5 eV": 5.4}, "plasmonic_quality_−ε1/ε2_at_633_nm": 1.2, "colour_CIELAB": {"L*": 83, "a*": 4, "b*": 18, "C*": 18}, "sunlight_absorbed_by_an_opaque_piece_percent": 33, "daylight_through_a_10_nm_film_percent": 42, "width_of_hyperbolic_range_eV": 0.0, "absorption_of_a_small_sphere_in_water_um2_per_um3": {"400 to 700 nm": 27, "700 to 1350 nm": 3.6}, "mean_interband_ε2_from_800_to_2500_nm": 48}, "structure": {"cell": {"a": 4.092, "c": 9.951}, "sites": [["Ca", "2g", 0, 0.5, 0.2508], ["Ir", "1a", 0, 0, 0], ["Ir", "2g", 0, 0.5, 0.6287], ["Cu", "1b", 0.5, 0.5, 0], ["Si", "1c", 0.5, 0.5, 0.5], ["Si", "1d", 0, 0, 0.5], ["Si", "2g", 0, 0.5, 0.8719]], "relaxed_in": "r²SCAN", "starting_structure": "a calculated one from the Alexandria database"}, "ground_state": {"method": "r²SCAN", "program": "dft", "energy_above_hull_meV_per_atom": 87, "magnetic_order": "none"}, "notes_on_the_results": {"notes": ["The free electrons' plasma energy is 4.32 eV (4.9 across c and 2.9 along c). The plasmon is given for light polarised across c, where the crystal conducts best. That polarisation's ε₁ first rises through zero at 3.70 eV, but with an ε₂ of 6.9 that is too damped to count as a plasmon. The lowest zero that is sharp, or has little loss, is the plasmon at 18.28 eV.", "For light polarised across c, the ε₂ of the transitions between bands is already over 1 at 0.3 eV, the lowest energy that is looked at, so no onset is given. A clear window, in which it stays under 1 just above the plasmon, is looked for only where the plasmon lies under 5 eV.", "At 633 nm, depending on the polarisation, it reflects 70% across c and 79% along c, a contrast of 9 points.", "The absorption of a small sphere of it in water has no strong, clear peak between 0.5 and 5 eV. The sphere's plasmon needs ε₁ near −3.5 and a small ε₂.", "From 3.90 eV to 4.22 eV, ε₁ is negative for one polarisation and positive for another, and that is the widest of several such stretches. But to count as hyperbolic it has to be larger in size than ε₂ in both, and no such range is 0.05 eV wide. Within that stretch it comes nearest at 4.08 eV, where ε is −0.39 + 6.3i across c and 1.5 + 5.3i along c."]}, "run_times": {"this_property": ["r²SCAN single point with independent-particle optics (10 atoms, 384 k-points, 192-point k-mesh for the optics, 132 bands, k·p interpolation between the k-points): 67 s on 4 vCPUs (AMD EPYC)."]}}